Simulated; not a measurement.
{"formula": "Pd3P2S8", "space_group": "P-3m1", "property": "band gap", "method": {"name": "HSE06, without phonons or spin–orbit coupling, but for the values that name the coupling", "program": "dft", "known_error": "In our tests on nine compounds of Pd, Pt or Ir without moments, none an oxide, fluoride or chloride, HSE06 missed the measured gap by 0.3 eV on average, either way."}, "structure": {"cell": {"a": 6.882, "c": 7.242}, "sites": [["Pd", "3e", 0.5, 0, 0], ["P", "2d", "1/3", "2/3", 0.3333], ["S", "2d", "1/3", "2/3", 0.5972], ["S", "6i", 0.1794, 0.8206, 0.1872]], "relaxed_in": "r²SCAN+rVV10", "starting_structure": "a measured one from the Crystallography Open Database"}, "values": {"band_gap_eV": 2.6, "gap_type": "indirect", "valence_top_at": "A", "conduction_bottom_at": "K", "least_direct_gap_eV": 2.79, "least_direct_gap_at": "K", "band_gap_with_spin_orbit_eV": 2.52}, "measured": ["The measured optical gap is about 2 eV, at 300 K, from a Tauc plot of transmittance, on an exfoliated single crystal, taken here to be of the form with space group P-3m1 (Park et al., Scientific Reports, 2020).", "A measured optical gap includes the effect of vibrations, which usually narrow it, by as much as 1 eV in the widest gaps. The exciton's binding lowers it too, and only some calculations include that. It can lie above a calculated one where the gap is indirect or forbidden, or where it is read from a Tauc plot, which depends on the kind of transition that is assumed.", "Measured: band gap 2.0 eV (trigonal layered kagome, single crystal, optical transmittance).", "Measured: band gap 2.2 eV.", "Measured: optical gap 2.0 eV (roughly, at 300 K, from a Tauc plot of transmittance, on an exfoliated single crystal)."], "ground_state": {"method": "r²SCAN+rVV10", "program": "dft", "energy_above_hull_meV_per_atom": 0, "band_gap_eV": 1.69, "magnetic_order": "none"}, "notes_on_the_results": {"notes": ["The gap with spin–orbit coupling is HSE06's, less the 0.08 eV that the coupling takes from the gap in r²SCAN on this structure."]}, "run_times": {"this_property": ["HSE06 single point with band energies (13 atoms, 48 k-points, bands at 1 k-point): 47 s on 16 vCPUs (AMD EPYC).", "r²SCAN single point, 2 runs (13 atoms): 9 s (48 k-points) and 15 s (144 k-points) on 4 vCPUs (Intel Xeon).", "r²SCAN single point with band energies, 2 runs (13 atoms, 48 k-points): 7 s (bands at 19 k-points) and 19 s (bands at 40 k-points) on 4 vCPUs.", "r²SCAN+SOC single point with band energies (13 atoms, 48 k-points, with a search for the band edges): 67 s on 16 vCPUs (AMD EPYC).", "Together these used 34 vCPU-minutes.", "Of these, the runs added for a study of the band edges with spin–orbit coupling used 21 vCPU-minutes."]}}